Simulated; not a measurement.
{"fragment": "SiH2I", "formula": "SiH2I", "covered_by": "Cl*, 14 in the cell, or 9.2 a nm²", "face": "TaSi₂(10-12)", "about": "Part of a network of reactions for the thermal atomic layer deposition of TaSi2 on itself. The slab was cut from the crystal at rev-vdW-DF2's lattice (a = 4.800, c = 6.586 Å), and is 7.6 Å thick, with its lowest 52% of atoms held and Si outermost. In rev-vdW-DF2 it had the lowest surface energy of 24 endings of 6 low-index faces that aren't polar, each in its smallest cell, at chemical potentials midway between those of the film's equilibria with its two neighbouring solids. In rev-vdW-DF2's tests of this slab with Cl, CO and an adatom, a finer k-mesh than the energies' moved an energy of adsorption by up to 0.009 eV (0.6%), a wider cell (where the site was the same) by 0.01 eV (0.7%), and more held layers by 0.06 eV (3.8%), where the percentages are of those energies' mean size.", "method": "Plane-wave PAW DFT in our DFT code. rev-vdW-DF2 made the structures and vibrations, from starts that learned potentials proposed, and r²SCAN+rVV10, optB88-vdW and RPBE are single points on those structures. optB88-vdW is close kin to rev-vdW-DF2, so their agreement shows little. RPBE has no dispersion, so it binds large fragments too weakly, to the slab and to each other. A star marks what is adsorbed. Energies are electronic, with no zero-point energy unless they say so. PET-MAD ran with D3 dispersion. The slab is Ta27Si60, with its lowest 45 atoms held, in a cell of 1.53 nm² by 25 Å, with a dipole correction. Its k-mesh is 2×2 shifted for structures and 3×3 shifted for energies, which are extrapolated from a Gaussian smearing of 0.2 eV. Each energy had a search for lower electronic states. rev-vdW-DF2's also tested for a magnet, and the other methods have spin only where it found one. In a bond or a structure the slab's atoms are marked (s) and the layer's (l), and z is from the slab's highest atom under the layer alone. Atoms count as bonded within 1.22 times the sum of their covalent radii plus 0.1 Å, and hollows of different stacking aren't told apart. Wavenumbers are with the slab held still, so by the reduced mass the stretch of a bond to one of its atoms is too low, by up to about half where that atom is much the lighter. The layer is held still too, so the stretch of a heavy atom's bond to one of its light atoms can be several times too low. The layer's copies are spectators, and whatever the equation names is added to them. Every structure has that same count, which stay whole on the slab but are arranged anew, and its energy is taken against the layer alone, as its own search arranged it, which needn't be the lowest way. What is added can squeeze the spectators into the rest of a small cell, which can cost more than on a wide face at this coverage. Only a metal atom that is added, bare or in a complex, may bond to spectators, and not if one of its ligands is their like. Any other bond to one counts as another species, and so as another step. Whether such a layer would form, or last at a process's temperature, isn't tested here.", "the_layer_alone_in_rev-vdW-DF2": {"copies_by_their_bonds": {"Cl to 1 Si and 1 Ta": 8, "Cl to 1 Si": 6}, "it_rebuilds_the_face": "It moves atoms of the slab by up to about 1.4 Å."}, "known_errors": ["Against 9 binding energies of H, O and small molecules on Ru, Rh and Ir, derived from measurements, the mean absolute error was 0.33 eV (29% of the mean size) in rev-vdW-DF2, 0.49 (43%) in r²SCAN+rVV10, 0.33 (29%) in optB88-vdW and 0.29 (25%) in RPBE. In rev-vdW-DF2, all of them were too strong. RPBE's error is mostly that of NH₃ and two alkanes, which it binds too weakly or not at all. In rev-vdW-DF2, 7 differences between them of over 0.2 eV (0.61 on average) were 25% off, and 100% had the right sign. So rev-vdW-DF2 missed our pass mark (0.2 eV and 25%, with differences under 50% off and 85% right in sign). Trends between faces are barely tested. No measured case had a halogen, a precursor or a large ligand, or was on Mo or a compound.", "That check is of clean faces. Among spectators only two values were checked, water's binding among O on Ru and CO's barrier to burning among O on Rh (with 0.44 of a layer, against the measured 0.5), and the mean absolute error was 0.18 eV (20% of the mean size) in rev-vdW-DF2, 0.33 (37%) in r²SCAN+rVV10, 0.18 (21%) in optB88-vdW and 0.27 (30%) in RPBE. These are too few for a pass.", "A lower arrangement may exist. A fragment that is no step's reactant has seldom had such a start.", "Of 161 random states and tops on covered faces, a search twice as long from another seed found one lower by over 0.1 eV for 29 (18%), by 1.12 eV at most, and only a higher one for 25. It found one for 1 of the 2 that had none.", "In 14 random cases with no spin in the narrower cells, VASP's r²SCAN+rVV10 gave the saddles' heights over their two ends within 0.008 eV of this program's on average (1.0% of their mean size), and 0.04 eV at worst."], "search": "The learned potential PET-MAD relaxed 118 starts, and then 64 changes to the lowest. Some were set aside, as a spectator rose out of contact with the slab (23 starts); it bonded to a spectator (13 starts); one of the slab's atoms left its site (9 starts); it broke up (3 starts); two spectators came within bonding distance (3 starts). Another learned potential relaxed the lowest again. DFT relaxed 4 of the proposed structures.", "reaction": "SiH4(g) + HI(g) → SiH2I* + 1.5 H2(g)", "its_energy_eV": {"covered": {"rev-vdW-DF2": -0.32, "r²SCAN+rVV10": -0.21, "optB88-vdW": -0.54, "RPBE": 0.75, "range": "1.29 eV, 284% of their mean size (0.33 eV without RPBE)", "signs": "differ, but only by RPBE's"}, "clean": {"rev-vdW-DF2": -1.77, "r²SCAN+rVV10": -1.87, "optB88-vdW": -1.74, "RPBE": -0.98}}, "rise_from_the_clean_face_eV": {"rev-vdW-DF2": 1.45, "r²SCAN+rVV10": 1.66, "optB88-vdW": 1.2, "RPBE": 1.72, "range": "0.52 eV, 34% of their mean size (0.46 eV without RPBE)", "signs": "agree"}, "in_rev-vdW-DF2": {"bonded": "Si to 1 Si", "bonded_on_the_clean_face": "Si to 1 Si and 1 Ta; H to 1 Ta", "bonds_to_the_slab_Å": {"Si1–Si(s)": [2.39]}, "own_bonds_Å": {"Si1–H2": 1.49, "Si1–H3": 1.49, "Si1–I4": 2.46}, "bader_charge_e": 0.07, "bader_charges_e": {"Si1": 1.79, "H2": -0.62, "H3": -0.62, "I4": -0.49}, "work_function_eV": {"the_layer_alone": 5.46, "with_it": 5.39}, "wavenumbers_cm-1": "25 44 65 125 247 361 427 639 718 879 2141 2163", "to_the_nearest_spectators_Å": ["H2–Cl(l) 2.91", "Si1–Cl(l) 3.54", "I4–Cl(l) 3.60"], "structure_Å": "Si1 0.00 0.00 1.88; H2 1.00 1.10 2.03; H3 -1.32 0.45 2.40; I4 0.77 -1.86 3.29; Si(s) -0.11 -0.50 -0.46; Cl(l) 2.07 2.76 -0.11; Cl(l) -1.06 3.13 0.60; Cl(l) 4.20 -2.63 2.53"}, "doubts": ["Some of these results are doubtful; see the notes after them."], "notes_on_the_results": {"doubts": ["SiH2I*, with the layer, moves an atom of the slab by about 1.92 Å, so it doesn't simply lie on the face as that was cut.", "The layer itself may not last. In rev-vdW-DF2 a structure of it in which one of the slab's atoms left its site lay 0.32 eV lower, and was set aside."]}, "run_times": ["a search for a fragment's layers with the learned potential PET-MAD (108 atoms): 3,490 s on 16 vCPUs (AMD EPYC).", "anneals by molecular dynamics, and relaxations with a learned potential, and not DFT (101 atoms): 125 s on one shared H100.", "relaxations with a learned potential, and not DFT, 2 runs (101 to 105 atoms): 1 s each on one shared H100.", "rev-vdW-DF2 relaxation of a slab in our DFT code, 9 runs (101 to 105 atoms): 116 to 208 s each on 16 vCPUs (AMD EPYC, Intel Xeon).", "rev-vdW-DF2 single point on a slab in our DFT code, with a search for lower electronic states, 3 runs (101 to 105 atoms): 53 to 467 s each on 16 vCPUs (AMD EPYC, Intel Xeon).", "a search for a fragment's poses with the learned potential PET-MAD (91 atoms): 237 s on 16 vCPUs (AMD EPYC).", "a search for a fragment's poses among spectators with the learned potential PET-MAD (105 atoms): 1,122 s on 16 vCPUs (Intel Xeon).", "r²SCAN+rVV10 single point on a slab in our DFT code, with a search for lower electronic states, 2 runs (101 to 105 atoms): 234 to 291 s each on 16 vCPUs (AMD EPYC).", "optB88-vdW single point on a slab in our DFT code, with a search for lower electronic states, 2 runs (101 to 105 atoms): 100 to 111 s each on 16 vCPUs (AMD EPYC, Intel Xeon).", "RPBE single point on a slab in our DFT code, with a search for lower electronic states, 2 runs (101 to 105 atoms): 56 to 100 s each on 16 vCPUs (AMD EPYC, Intel Xeon).", "rev-vdW-DF2 force constants of an adsorbate by finite differences in our DFT code (105 atoms): 470 s on 16 vCPUs (AMD EPYC)."]}